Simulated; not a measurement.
{"formula": "SrCaAuGa", "space_group": "Amm2", "property": "Mössbauer parameters", "of": {"nucleus": "197Au"}, "method": {"name": "r²SCAN", "program": "dft", "known_error": "Those of linear gold(I) were 11 to 38% too small, and those of square-planar gold(III) up to 1.9 mm/s off, most of all where the measured one is near zero."}, "notes": ["Spin–orbit coupling is left out, which can move the gradients at and beside Au. In our tests it moved some heavy elements' by next to nothing, and Bi's in Bi₂Se₃ by over half.", "The line was fitted to shifts from −1.47 to +2.45 mm/s, so one outside that range may be further off."], "values": {"sites": {"Au": {"isomer_shift_mm_per_s": null, "quadrupole_splitting_mm_per_s": 3.63, "Vzz_1e21_V_per_m2": 33.2, "asymmetry": 0.44, "Vzz_axis": "along b"}}}, "structure": {"cell": {"a": 4.507, "b": 4.332, "c": 11.534}, "sites": [["Sr", "2a", 0, 0, 0], ["Ca", "2b", 0.5, 0, 0.2867], ["Au", "2b", 0.5, 0, 0.5891], ["Ga", "2a", 0, 0, 0.7139]], "relaxed_in": "r²SCAN", "starting_structure": "a calculated one from the Alexandria database"}, "ground_state": {"method": "r²SCAN", "program": "dft", "energy_above_hull_meV_per_atom": 81, "magnetic_order": "none"}, "notes_on_the_results": {"notes": ["The parameters are for atoms at rest. Velocities are for the γ ray of 77.3 keV. The splitting has the sign of eQVzz, for the ground level's tabulated quadrupole moment Q of +547 mb (Stone, IAEA, INDC(NDS)-0833, 2021).", "At Au the isomer shift comes out as +5.90 mm/s.", "By Löwdin's projections in the DFT code, Au's d orbitals hold 9.64 electrons, and dxy + dx²−y² − (dxz + dyz)/2 − dz² is −0.04, with z along the axis of Vzz. These counts move charge from anions to cations, so they compare only between sites with like neighbours, and to about 0.03 electron. A positive imbalance makes Vzz more positive, but uneven p orbitals, which aren't counted, often outweigh it.", "The isomer shift is against a source in Pt, from the density at the nucleus by a straight line that is fitted to the measured shifts of 12 sites. It misses those by nearly a fifth of their range, so the shift isn't given as a value."]}, "run_times": {"this_property": ["r²SCAN single point with electric field gradients (4 atoms, 9,000 k-points): 9.6 min on 4 vCPUs (Intel Xeon).", "r²SCAN single point with electric field gradients on a coarser k-mesh as a check (4 atoms, 3,600 k-points): 1.7 min on 4 vCPUs (Intel Xeon).", "r²SCAN single point (4 atoms, 1,944 k-points): 55 s on 4 vCPUs (AMD EPYC).", "Together these used 49 vCPU-minutes."]}}